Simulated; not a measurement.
{"formula": "C11H10ClN3O", "space_group": "P-1", "property": "refractive index and optical absorption", "method": {"name": "r²SCAN+rVV10 by independent particles, moved to HSE06's gap, without excitons, local fields, phonons or spin–orbit coupling", "program": "dft", "known_error": "In our tests on three crystals of molecules or rare-gas atoms the refractive index was 6 to 9% too high, partly because their relaxed cells are denser than the measured ones."}, "notes": ["Local fields, which are strong in a molecule or a molecular ion, would lower the index most along its bonds, and can halve the birefringence, though they hardly changed a carbonate's.", "The onsets rest on HSE06's gap, which is too narrow in such crystals, and leave out excitons, which lower a real edge and so take back much of that error, or reverse it. In our two tests, that gap lay 0.3 and 0.4 eV above the measured edge of absorption.", "Coordinates of k are in the reciprocal axes of the conventional cell.", "The remaining notes are on the crystal's structure and ground state.", "In a crystal of molecules, the gap in r²SCAN+rVV10 was typically 35 to 45% narrower than by G₀W₀ in our tests."], "values": {"refractive_index_at_long_wavelengths": 1.8, "electronic_permittivity": 3.24, "refractive_index_at_589_nm": 1.85, "refractive_index_at_589_nm_by_polarisation": {"at 48° from a": 1.57, "at 22° from b": 1.86, "at 46° from a": 2.08}, "birefringence_at_long_wavelengths": 0.446, "birefringence_at_589_nm": 0.511, "abbe_number": 21, "onset_of_direct_absorption_at_1_per_μm_eV": 4.38, "onset_above_band_gap_eV": 0.01, "onset_of_direct_absorption_at_10_per_μm_eV": 4.41, "direct_absorption_at_589_nm_per_μm": 0, "efficiency_of_an_ideal_solar_cell_0.5_μm_thick_by_direct_absorption_percent": 0.0}, "structure": {"cell": {"a": 5.359, "b": 6.518, "c": 14.823, "alpha": 85.07, "beta": 79.57, "gamma": 89.37}, "sites": [["C", "2i", -0.0053, 0.125, 0.3429], ["C", "2i", 0.1534, 0.7014, 0.6689], ["C", "2i", 0.1766, 0.0854, 0.4052], ["C", "2i", 0.2103, 0.5208, 0.615], ["C", "2i", 0.2757, 0.4387, 0.1123], ["C", "2i", 0.324, 0.8889, 0.3977], ["C", "2i", 0.3402, 0.3956, 0.8111], ["C", "2i", 0.337, 0.647, 0.0966], ["C", "2i", 0.4016, 0.6038, 0.7942], ["C", "2i", 0.408, 0.3128, 0.1673], ["C", "2i", 0.4725, 0.2693, 0.8659], ["H", "2i", 0.1046, 0.3839, 0.6483], ["H", "2i", 0.1292, 0.3752, 0.0811], ["H", "2i", 0.1593, 0.553, 0.5476], ["H", "2i", 0.1861, 0.3308, 0.7845], ["H", "2i", 0.1931, 0.7581, 0.4136], ["H", "2i", 0.3644, 0.1502, 0.1797], ["H", "2i", 0.412, 0.4842, 0.6068], ["H", "2i", 0.4226, 0.8788, 0.3269], ["H", "2i", 0.4207, 0.1086, 0.8807], ["H", "2i", 0.4593, 0.8801, 0.4446], ["O", "2i", 0.2104, 0.2118, 0.4585], ["N", "2i", 0.0304, 0.0041, 0.7227], ["N", "2i", 0.1785, 0.9222, 0.7752], ["N", "2i", 0.2558, 0.7362, 0.7432], ["Cl", "2i", 0.177, 0.8068, 0.0269]], "relaxed_in": "r²SCAN+rVV10", "starting_structure": "a measured one from the Crystallography Open Database"}, "ground_state": {"method": "r²SCAN+rVV10", "program": "dft", "energy_above_hull_meV_per_atom": 303, "magnetic_order": "none"}, "notes_on_the_results": {"notes": ["Every transition is moved up by 0.81 eV, which makes the least direct gap 4.38 eV, as in HSE06. That is also its band gap, to within 0.02 eV.", "The transition across r²SCAN+rVV10's least direct gap, at a point near k = (0.4, −0.17, 0.22), is weak: its Kane energy 2|p|²/m is 0.25 eV, as a mean over polarisations. The first transition at that point whose mean Kane energy is 1 eV or more lies 0.51 eV higher. But absorption is strong just above that gap, so the transition across the least direct gap doesn't describe the edge.", "Some polarisation reaches 1 per μm at 4.38 eV, and at 4.85 eV all of them do, a spread of 0.47 eV. The first polarisation lies at 40° from c and the last at 47° from a, 85° apart.", "Up to 11 eV, the mean ε₂, smoothed by 0.1 eV, has 5 peaks, of which the lowest in energy and the most prominent are 3.8 at 4.9 eV, 4.3 at 5.5 eV, 2.0 at 6.7 eV and 1.3 at 8.9 eV.", "The remaining notes are on the crystal's structure and ground state.", "Its volume ends 6% smaller than in the measured structure from which it began. The calculation leaves out thermal and zero-point expansion."]}, "run_times": {"this_property": ["HSE06 single point with band energies (52 atoms, 12 k-points, bands at 7 k-points): 30 s on 16 vCPUs (AMD EPYC).", "r²SCAN+rVV10 single point with independent-particle optics (52 atoms, 36 k-points, 206 bands, k·p interpolation between the k-points): 40 s on 16 vCPUs (AMD EPYC).", "r²SCAN+rVV10 single point with independent-particle optics (52 atoms, 36 k-points, 1 k-point for the optics, 78 empty bands): 24 s on 16 vCPUs (AMD EPYC).", "Together these used 25 vCPU-minutes."]}}